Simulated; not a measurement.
{"formula": "Ni4Pt5", "space_group": "I4/mmm", "property": "optical response and colour of a metal", "method": {"name": "r²SCAN", "program": "dft", "known_error": "In our tests on 21 metals, its reflectance near 633 nm missed the measured one by 4 percentage points in the median, but by 19 to 28 in copper, TiN and AuAl₂, and in an earlier test by 38 in VN."}, "notes": ["The spectrum is that of independent particles, without local fields or spin–orbit coupling. The free electrons' damping isn't calculated, but taken as 0.1 eV. The transitions between bands are smeared by 0.1 eV, and their lifetimes, which would smooth peaks and dips, are left out.", "A reflectance is a flat surface's at normal incidence, and the colour is that of its mirror reflection in daylight. They and ε are means over polarisations. The film is free-standing and has that mean ε, and the sunlight is AM1.5G. The sphere is far smaller than the wavelength, and a value for a range is a mean over photon energy.", "These are the figures of the magnetic order that is given, and can change much with that order. The plasma energy and colour can be far off if the moments are false.", "The lowest plasmon is taken as the first energy at which ε₁ rises through zero with an ε₂ under 2, or under 5 if that zero is sharp.", "The remaining notes are on the crystal's structure and ground state.", "r²SCAN can give a metal moments that are too large, or that the real one lacks, and can choose the wrong order."], "structure": {"cell": {"a": 8.08, "c": 3.707}, "sites": [["Ni", "8h", 0.3325, 0.3325, 0], ["Pt", "2a", 0, 0, 0], ["Pt", "8i", 0.3255, 0, 0]], "relaxed_in": "r²SCAN", "starting_structure": "a calculated one from the Alexandria database"}, "values": {"unscreened_plasma_energy_of_free_electrons_eV": 5.91, "least_unscreened_plasma_energy_over_polarisations_eV": 5.7, "polarisation_of_plasmon_and_onset": "none, as they are those of the mean ε", "lowest_plasmon_eV": null, "interband_onset_eV": null, "reflectance_percent": {"450 nm": 66, "550 nm": 72, "633 nm": 73, "650 nm": 73}, "permittivity_at_633_nm": {"ε1": -19, "ε2": 26}, "interband_ε2": {"0.5 eV": 91, "0.75 eV": 51, "1 eV": 44, "1.25 eV": 39, "1.5 eV": 36, "2 eV": 25, "3 eV": 12, "5 eV": 5.3}, "plasmonic_quality_−ε1/ε2_at_633_nm": 0.7, "colour_CIELAB": {"L*": 88, "a*": -1, "b*": 5, "C*": 5}, "sunlight_absorbed_by_an_opaque_piece_percent": 26, "daylight_through_a_10_nm_film_percent": 18, "width_of_hyperbolic_range_eV": 0.0, "absorption_of_a_small_sphere_in_water_um2_per_um3": {"400 to 700 nm": 13, "700 to 1350 nm": 3.0}, "mean_interband_ε2_from_800_to_2500_nm": 48}, "ground_state": {"method": "r²SCAN", "program": "dft", "energy_above_hull_meV_per_atom": 41, "magnetic_order": "ferromagnetic"}, "notes_on_the_results": {"notes": ["The free electrons' plasma energy is 5.91 eV (6.0 across c and 5.7 along c). The mean ε₁ first rises through zero at 6.57 eV, but with an ε₂ of 3.9 that is too damped to count as a plasmon. With such a loss a zero counts only if its width is under a fifth of its energy, and this one's width is 4.04 eV. The mean ε has no plasmon up to 24 eV.", "The mean ε₂ of the transitions between bands is already over 1 at 0.3 eV, the lowest energy that is looked at, so no onset is given.", "The absorption of a small sphere of it in water has no strong, clear peak between 0.5 and 5 eV, but rises to 99 μm² per μm³ by 5 eV. The sphere's plasmon needs ε₁ near −3.5 and a small ε₂.", "From 7.12 eV to 8 eV, the highest that is looked at, ε₁ is negative for one polarisation and positive for another, and that is the widest of several such stretches. But to count as hyperbolic it has to be larger in size than ε₂ in both, and no such range is 0.05 eV wide. Within that stretch it comes nearest at 7.24 eV, where ε is −0.31 + 4.6i across c and 0.28 + 4.3i along c."]}, "run_times": {"this_property": ["r²SCAN single point with independent-particle optics (9 atoms, 1,080 k-points, 84 empty bands, spin-polarised): 16 min on 16 vCPUs (AMD EPYC)."]}}